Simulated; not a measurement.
{"formula": "Zr4Ni", "space_group": "C2/m", "property": "relaxed structure and formation energy", "method": {"name": "r²SCAN", "program": "dft", "known_error": "On magnetic metals in our tests, it missed measured formation enthalpies by 0.08 eV per atom and volumes by 2% on average. Its competing phases and elements may have used any of our builds. Put on one zero, their energies agreed within 0.13 meV per atom in nine of ten, but about one magnetic run in fifty ended in another state."}, "notes": ["A learned potential took the relaxation's first steps, and DFT finished it. No distortion of lower symmetry was looked for, except any that an order of spins or orbitals brings, so the crystal may be unstable against one.", "The hull is built from a list of measured and predicted phases of these elements, in the same method. Most of those were relaxed by a learned potential and then loosely by DFT, which in a few left the potential's cell as it was.", "In our tests the cohesive energies of 22 transition metals missed by 0.4 eV per atom on average, and a compound carries its elements' errors in proportion.", "The states at the Fermi level are averaged over about 0.1 eV.", "A label such as Zr1 counts that element's sites, in the structure's order.", "The formation energy is relative to ω-Zr (lower in r²SCAN than its usual form) and ferromagnetic fcc Ni."], "caution": "Some of these results are doubtful; see the notes after them.", "values": {"formation_energy_eV_per_atom": -0.09, "energy_above_hull_meV_per_atom": 93, "cohesive_energy_eV_per_atom": 5.57, "band_gap_eV": 0.0, "states_at_fermi_level_per_eV_per_atom": 1.04, "unenhanced_sommerfeld_coefficient_mJ_per_K2_per_mol_of_atoms": 2.45, "density_g_per_cm3": 6.89, "volume_Å3_per_atom": 20.42, "magnetic_order": "antiferromagnetic", "kind_of_order_is_decided_in_this_method": true, "net_moment_μB_per_formula_unit": 0.0, "dimensions_of_bonding": 3, "is_polar": false, "nearest_neighbours_Å": {"Zr–Ni": 2.73}, "neighbours": {"Zr1": "2 Ni at 2.73 Å (73° apart) and 10 Zr at 3.10 to 3.28 Å", "Zr2": "2 Ni at 2.84 Å and 11 Zr at 3.12 to 3.42 Å", "Ni": "8 Zr (4 at 2.73 and 4 at 2.84 Å)"}, "shortest_distances_of_other_pairs_Å": {"Ni–Ni": 3.25}, "lowest_mixture_of_other_formulas": [{"formula": "Zr2Ni", "space_group": "I4/mcm", "share_of_atoms": 0.6, "formation_energy_eV_per_atom": -0.305, "structure_is_from": "the Materials Project"}, {"formula": "Zr", "share_of_atoms": 0.4}], "energy_above_that_mixture_meV_per_atom": 93}, "structure": {"cell": {"a": 10.928, "b": 3.245, "c": 7.683, "beta": 131.46}, "sites": [["Zr", "4i", 0.2389, 0, 0.818], ["Zr", "4i", 0.4232, 0, 0.6349], ["Ni", "2a", 0, 0, 0]], "relaxed_in": "r²SCAN", "before_relaxation": {"source": "a calculated one from the Alexandria database", "space_group": "I4/m", "cell": {"a": 7.917, "c": 3.274}, "sites": [["Zr", "8h", 0.2236, 0.4186, 0], ["Ni", "2a", 0, 0, 0]]}}, "notes_on_the_results": {"notes": ["The crystal's relaxation began in space group I4/m with 5 atoms in the primitive cell, and didn't keep that symmetry.", "Another structure of this formula, one built by analogy with a form of Zr₄Pd, in space group I4/mmm, lies 29 meV per atom below the crystal. That structure has a formation energy of −0.119 eV per atom and 20.4 Å³ per atom, and is listed with 5 atoms in its primitive cell. On its own mesh of k-points, that structure's gap is zero in r²SCAN.", "DFT often gives a metal weak moments that the real one lacks, so this one's may not be real.", "Against the structure on which the magnetic orders were first compared, the lowest one's relaxation strains the crystal by up to 4.5% and shifts atoms by up to 0.12 Å."]}, "run_times": {"relaxation_and_ground_state": ["The learned potential PET-OMat, first guess at the structure, which DFT may not use (5 atoms): 14 s on 4 vCPUs (AMD EPYC).", "r²SCAN single point, 7 runs: from 7 s (5 atoms, 375 k-points, light settings) to 42 s (10 atoms, 192 k-points, spin-polarised, light settings) on 4 vCPUs (Intel Xeon), summing to 2.5 min.", "r²SCAN single point, 9 runs (spin-polarised): from 12 s (5 atoms, 1,536 k-points) to 4.0 min (20 atoms, 384 k-points) on 16 vCPUs, summing to 9.2 min.", "r²SCAN relaxation, 3 runs (spin-polarised): from 14 s (5 atoms, 375 k-points, 5 steps) to 3.0 min (10 atoms, 768 k-points, 11 steps) on 16 vCPUs, summing to 4.4 min.", "r²SCAN single point with band energies (10 atoms, 768 k-points, bands at 315 k-points, spin-polarised): 94 s on 16 vCPUs (Intel Xeon).", "Together these used 4.2 vCPU-hours."]}}